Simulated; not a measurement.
{"formula": "YAlO3", "space_group": "Pnma", "property": "relaxed structure and ground state", "method": {"name": "vdW-DF-cx", "program": "VASP 6.6.1", "in_general": "The crystal is relaxed with density functional theory in VASP, a plane-wave PAW code, using vdW-DF-cx, a nonlocal van der Waals functional, with spin. DFT starts from a learned potential's guess (PET-MAD or PET-OMat) where that lies near the starting structure, and from the starting structure too where the guess goes far. A few collinear magnetic orders are tried wherever a moment survives, and the relaxation keeps the starting symmetry unless such an order lowers it. All this is at 0 K, for perfectly ordered crystals, without zero-point energy, spin–orbit coupling or a Hubbard U. VASP gives the energies, forces and stresses, and our own optimiser moves the atoms and the cell, with the stress corrected for the finite cutoff."}, "structure": {"cell": {"a": 5.325, "b": 7.387, "c": 5.183}, "sites": [["Y", "4c", 0.0514, 0.25, 0.4875], ["Al", "4a", 0, 0, 0], ["O", "4c", 0.4773, 0.25, 0.5861], ["O", "8d", 0.2064, 0.5454, 0.7057]], "relaxed_in": "vdW-DF-cx", "starting_structure": "a calculated one from the Materials Project", "before_relaxation": {"space_group": "Pnma", "cell": {"a": 5.317, "b": 7.372, "c": 5.176}, "sites": [["Y", "4c", 0.0523, 0.25, 0.4881], ["Al", "4a", 0, 0, 0], ["O", "4c", 0.4787, 0.25, 0.5832], ["O", "8d", 0.2066, 0.5439, 0.7063]]}}, "values": {"volume_Å3_per_atom": 10.19, "density_g_per_cm3": 5.34, "formation_energy_eV_per_atom": -3.518, "band_gap_eV": 5.67, "least_direct_gap_eV": 5.68, "magnetic_order": "none"}, "notes_on_the_results": {"notes": ["Relaxed YAlO₃: space group Pnma, 20 atoms in the primitive cell, 10.19 Å³ per atom, 5.34 g/cm³", "Neighbours: Y has 8 O at 2.24 to 2.59 Å [1 more O at 3.00 Å]. Al has 6 O (2 at 1.90, 2 at 1.91 and 2 at 1.92 Å) [AlO₆ octahedron]. O1 has 2 Al at 1.90 Å (152° apart) and 2 Y at 2.24 and 2.32 Å. O2 has 2 Al at 1.91 and 1.92 Å (152° apart) and 3 Y (1 at 2.27, 1 at 2.47 and 1 at 2.59 Å). The shortest Y–Al distance is 3.02 Å, Y–Y 3.63 Å and Al–Al 3.69 Å.", "Formation energy: −3.518 eV per atom, from hcp Y (space group P6_3/mmc), fcc Al (space group Fm-3m) and O₂ molecules.", "Magnetism: no moments survive from a start with parallel spins.", "Band gap (vdW-DF-cx): 5.67 eV, indirect, from Γ to a point near k = (0, 0, 0.13). At their nearest, the two edges' k-points lie 0.16 Å⁻¹ apart. The least direct gap is 5.68 eV, at Γ. Here k is in the reciprocal axes of the conventional cell."]}, "run_times": {"this_calculation": ["VASP, vdW-DF-cx single point, 2 runs (20 atoms): 66 s (96 k-points) and 2.1 min (24 k-points, spin-polarised, light settings) on 32 vCPUs.", "The learned potential PET-OMat, finite-difference Hessian to precondition DFT's relaxation (20 atoms): 13 s on 4 vCPUs (AMD EPYC).", "VASP, vdW-DF-cx relaxation (20 atoms, 24 k-points, 8 steps): 4.8 min on 32 vCPUs (AMD EPYC).", "VASP, vdW-DF-cx single point with band energies (20 atoms, 54 k-points, bands at 92 k-points): 2.2 min on 32 vCPUs (Intel Xeon).", "Together these used 5.5 vCPU-hours."]}}